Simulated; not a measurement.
{"formula": "K3Rh2IrO6", "space_group": "C2/m", "property": "effective masses", "method": {"name": "r²SCAN without spin–orbit coupling or phonons, as the bare bands' conductivity masses, averaged over each edge's carriers at 300 K", "program": "The DFT code and BoltzTraP2 26.3.1"}, "notes": ["A carrier's mass is the harmonic mean over directions.", "The distance to the next band is the least at one k-point, among the states within 0.1 eV of the edge.", "Spin–orbit coupling on its heavy atoms can change the masses markedly.", "Values are capped at 50 mₑ. A heavier mass is only rough, and the interpolation's noise can make it far too light.", "Coordinates of k are in the reciprocal axes of the conventional cell.", "The remaining notes are on the crystal's structure and ground state.", "In our tests on compounds of Rh, Ir, Pd, Pt or Au with oxygen or a halogen, the gap in r²SCAN was typically 30 to 50% narrower than HSE06's, which may itself be too wide.", "With spin–orbit coupling a gap in r²SCAN is usually too narrow, so it needn't be nearer the real one than the gap without."], "caution": "Some of these results are doubtful; see the notes after them.", "values": {"electron_mass_mₑ": 2.1, "electron_masses_by_direction_mₑ": {"at 16° from a": 1.6, "along b": 1.8, "at 16° from the normal to the ab plane": 4.6}, "electron_density_of_states_mass_mₑ": 3.5, "effective_density_of_conduction_states_at_300_K_per_cm3": 1.6e+20, "conduction_bottom_at": "near k = (0.69, 0, −0.23)", "distance_to_the_next_conduction_band_eV": 0.19, "hole_mass_mₑ": 6.3, "hole_masses_by_direction_mₑ": {"along a": 4.4, "along b": 4.4, "normal to the ab plane": "over 50"}, "hole_density_of_states_mass_mₑ": 19, "effective_density_of_valence_states_at_300_K_per_cm3": 2e+21, "valence_top_at": "near k = (0.17, 0.39, 0)", "distance_to_the_next_valence_band_eV": 0.12}, "structure": {"cell": {"a": 5.581, "b": 9.667, "c": 5.936, "beta": 108.26}, "sites": [["K", "2a", 0, 0, 0], ["K", "4g", 0, 0.3336, 0], ["Rh", "4h", 0, 0.1667, 0.5], ["Ir", "2d", 0, 0.5, 0.5], ["O", "4i", 0.2222, 0, 0.6675], ["O", "8j", 0.2227, 0.3332, 0.6676]], "relaxed_in": "r²SCAN", "starting_structure": "a calculated one from the Alexandria database"}, "ground_state": {"method": "r²SCAN", "program": "dft", "energy_above_hull_meV_per_atom": 17, "magnetic_order": "none"}, "notes_on_the_results": {"notes": ["Holes, whose edge lies at a point near k = (0.17, 0.39, 0): 4.37 mₑ along a, 4.38 along b and 63 normal to the ab plane, with a harmonic mean of 6.34. Their density-of-states mass, with all bands and valleys, is 18.8 mₑ. At the edge's own wavevector, the next band lies 0.22 eV lower. Among the states within 0.1 eV of the edge, that vertical distance falls to about 0.12 eV.", "The gap of these bands, 1.60 eV, is well under HSE06's with spin–orbit coupling, 2.72, but HSE06 can overstate the gaps of such compounds, so either may be the nearer."], "on_the_method": {"known_error": "We have no test on bands as narrow as its holes', whose masses depend strongly on the functional, and whose real carriers often hop as small polarons."}}, "run_times": {"this_property": ["r²SCAN single point with band energies, 5 runs (12 atoms, 4×4×4 k-mesh): from 9 s (bands at 293 k-points) to 16 s (bands at 320 k-points) on 16 vCPUs (Intel Xeon), summing to 55 s.", "r²SCAN single point with band energies (12 atoms, 4×4×4 k-mesh, bands at 2 k-points): 13 s on 4 vCPUs (Intel Xeon).", "BoltzTraP2, band interpolation and Boltzmann transport (12 atoms, 6 bands, 555 irreducible k-points): 9 s on 4 vCPUs (Intel Xeon).", "Together these used 16 vCPU-minutes."]}}